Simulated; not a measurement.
{"series": "Guests making the same hops into vacancies of amorphous Ta₇₅Si₂₅, in which only the guest changes", "guest": "Pt", "host": "amorphous Ta₇₅Si₂₅", "what": "One Pt atom on a site of Ta, hopping into a vacancy of that site's element beside it. A real glass needn't diffuse by vacancies, which can close up, above all when it's warm.", "method": "Plane-wave PAW DFT in our DFT code, in neutral cells at the host's own lattice, with a Gaussian smearing of 0.1 eV and no vibrational terms. r²SCAN relaxed the atoms to about 0.025 eV/Å, and ran climbing-image elastic bands to 0.06, at the one k-point (¼, ¼, ¼) and without the program's default test that a top has only one unstable direction. Its energies are single points with a search for lower electronic states, on a shifted 2×2×2 mesh, with a smooth cutoff centred on 570 eV, and are extrapolated to no smearing. PBEsol and RPBE have the same structures, scaled to the host's volume in that functional, with no relaxation or search of their own, so a very low barrier can come out negative. They start from r²SCAN's state, or for a foreign guest from V to Ni afresh, with a moment on it.", "search": "The learned potential PET-MAD-S 1.6 tried 24 random vacancies, each with up to three of its nearest like atoms. 19 stayed open at both ends of a hop with a barrier, and each took its easiest such hop. r²SCAN ran 12 of them for the host's own atom, and these are among those that it confirmed. So they aren't a fair sample of all its sites, and probably favour that atom over a guest. A guest starts from that atom's band. The potential also relaxed three bowed paths for it, and r²SCAN ran the lowest that went another way, if that was about as low. Other neighbours' hops, and the vacancy's way back round the guest, weren't tried.", "definitions": "The substitution energy is that of exchanging a host atom for the guest, with both elements as reservoirs. It and the binding count from any lower state to which the host relaxed once its atom was put back (host_settled_by_eV). A vacancy's formation energy is against its own element too. The binding is positive where the guest makes the vacancy cheaper to form. The barrier is the path's top over its start. The activation over the host's own atom is the guest's barrier, less that atom's on the same hop and less the binding. An element's reference is its crystal, relaxed in each functional: face-centred cubic Pt; body-centred cubic Ta. A rate is (kT/h) exp(−barrier/kT), with that prefactor assumed, for a guest that is already at the start. It ignores the hop back, and so is no rate of diffusion. Neighbours lie within 0.45 Å of the sum of the two covalent radii. Charges and volumes are Bader's, and are null where the program warned of unstable basins at or beside the guest, and for Be, whose charges proved erratic. Moments are Hirshfeld's, and in a host that is otherwise no magnet a small one on the cell alone may be an artefact. atoms_near lists those within 3.6 Å of the guest, by their x, y and z from it in Å. band is at the one k-point, and gives each image's distance of the guest from its start in Å, and its energy in eV. Of the other bands, an unfinished one was usually stopped as too high, so its top is no saddle, and one to no well ends under 0.05 eV below its top. band's_warnings are the program's own codes. estimated_change_at_a_relaxed_volume_eV comes from the pressures and the bulk modulus, and isn't included in any value.", "lab_check": "This sort of host hasn't been checked. In metallic glasses, changes between guests in the main method's mean activation over the host's own atom missed those in measured activation energies of diffusion by 105% of their size.", "known_errors": "Sites differ, and one guest's barriers in one host scatter by a median 60% of their mean. A missed path leaves a barrier too high. Twice as many bowed paths from another seed moved 48 barriers by a mean of 0.000 eV (0.0% of their mean size). Going from the one k-point to the mesh moved 1309 barriers of voids and vacancies by a mean of 0.05 eV (5% of their mean size), and a 3×3×3 mesh then moved 16 voids' barriers by a mean of 0.02 eV (1% of their mean size). VASP's r²SCAN, on the same structures, differed from 23 barriers by a mean of 0.005 eV (0.5% of their mean size). The test of a top's order left 13 voids' barriers unchanged, 12 of them in metallic glasses. Three more, in trial cells of nitrides, gave no comparison, as the repeat found a lower start. No larger cell was tried.", "the_host": {"cells": "3 periodic cells with no surface, chosen from four or five for a low energy and no strong Bragg peak, though so small a cell can be partly ordered or demixed. Learned potentials quenched them from the melt (NEP89, under 1 GPa, at about 4 and 60 K/ps). The learned PET-MAD-S 1.6 annealed each briefly and kept whichever of 770 or more local disturbances, swaps of unlike atoms among them, lowered it, and r²SCAN relaxed it to about zero stress. Such a glass can still settle further, and a deposited film can be more porous, less pure or crystalline.", "atoms_in_a_cell": {"Si": 25, "Ta": 75}, "in_r²SCAN_without_spin": {"density_g_cm3": 13.92, "one_cell's_rough_bulk_modulus_GPa": 210, "states_at_the_Fermi_level_per_eV_and_atom": 0.59, "mean_Bader_charges_e": {"Si": -1.31, "Ta": 0.44}}}, "over_the_hops": {"on_Ta_sites": {"substitution_energy_eV": {"count": 4, "mean": {"r²SCAN": -1.06, "PBEsol": -1.08, "RPBE": -0.99}, "r²SCAN's_range": [-1.58, -0.52], "r²SCAN's_standard_error": 0.29, "methods'_agreement_beyond_0.05_eV": {"on_each_member's_sign": {"agree": 4, "disagree": 0}, "on_each_pair's_order": {"agree": 4, "disagree": 0, "too_close_to_tell": 2}}}, "binding_to_the_vacancy_eV": {"count": 4, "mean": {"r²SCAN": 0.18, "PBEsol": 0.14, "RPBE": 0.18}, "r²SCAN's_range": [-0.11, 0.52], "r²SCAN's_standard_error": 0.15, "methods'_agreement_beyond_0.05_eV": {"on_each_member's_sign": {"agree": 3, "disagree": 0, "too_close_to_tell": 1}, "on_each_pair's_order": {"agree": 5, "disagree": 0, "too_close_to_tell": 1}}}, "barrier_eV": {"count": 4, "mean": {"r²SCAN": 0.97, "PBEsol": 0.89, "RPBE": 0.87}, "r²SCAN's_range": [0.49, 1.22], "r²SCAN's_standard_error": 0.16, "methods'_agreement_beyond_0.05_eV": {"on_each_member's_sign": {"agree": 4, "disagree": 0}, "on_each_pair's_order": {"agree": 6, "disagree": 0}}}, "activation_over_the_host's_own_atom_eV": {"count": 4, "mean": {"r²SCAN": 0.31, "PBEsol": 0.36, "RPBE": 0.23}, "r²SCAN's_range": [-0.29, 1.07], "r²SCAN's_standard_error": 0.3, "methods'_agreement_beyond_0.05_eV": {"on_each_member's_sign": {"agree": 3, "disagree": 0, "too_close_to_tell": 1}, "on_each_pair's_order": {"agree": 6, "disagree": 0}}}}}, "hops": [{"hop": 1, "cell": 1, "between_sites_of": "Ta", "barrier_eV": {"r²SCAN": 1.04, "PBEsol": 0.92, "RPBE": 0.92}, "end_over_start_eV": {"r²SCAN": 0.36, "PBEsol": 0.19, "RPBE": 0.27}, "substitution_energy_eV": {"r²SCAN": -1.58, "PBEsol": -1.58, "RPBE": -1.44}, "binding_to_the_vacancy_eV": {"r²SCAN": -0.11, "PBEsol": -0.2, "RPBE": -0.08}, "activation_over_the_host's_own_atom_eV": {"r²SCAN": 1.07, "PBEsol": 1.1, "RPBE": 0.92}, "barrier_of_the_host's_own_atom_eV": {"r²SCAN": 0.08, "PBEsol": 0.02, "RPBE": 0.08}, "vacancy's_formation_energy_with_no_guest_eV": {"r²SCAN": 2.82, "PBEsol": 2.83, "RPBE": 2.61}, "log10_of_the_hop's_rate_per_s": {"100 °C": {"r²SCAN": -1.2, "PBEsol": 0.5, "RPBE": 0.4, "spread": 1.7}, "400 °C": {"r²SCAN": 5.3, "PBEsol": 6.3, "RPBE": 6.2, "spread": 1.0}}, "in_r²SCAN": {"with_no_vacancy": {"distance_from_the_site_Å": 0.0, "neighbours": {"Si": {"count": 2, "shortest_Å": 2.5, "mean_Å": 2.51}, "Ta": {"count": 10, "shortest_Å": 2.64, "mean_Å": 2.93}}, "charge_e": -1.89, "volume_Å³": 21.4, "moment_μB": 0.0}, "at_the_start": {"neighbours": {"Si": {"count": 2, "shortest_Å": 2.46, "mean_Å": 2.47}, "Ta": {"count": 9, "shortest_Å": 2.64, "mean_Å": 2.95}}, "charge_e": -1.83, "volume_Å³": 23.1, "moment_μB": 0.0, "atoms_near": "Si -0.51 -1.81 -1.59; Si -1.49 1.99 0.21; Ta -1.81 0.08 1.91; Ta 1.52 0.00 -2.28; Ta 2.61 0.79 0.50; Ta -1.07 -2.50 0.95; Ta 0.85 2.56 -1.10; Ta 0.47 1.84 2.26; Ta -1.54 0.57 -2.51; Ta 0.91 -1.55 2.79; Ta -3.24 -0.54 -0.51"}, "at_the_top": {"neighbours": {"Si": {"count": 2, "shortest_Å": 2.54, "mean_Å": 2.58}, "Ta": {"count": 7, "shortest_Å": 2.72, "mean_Å": 3.02}}, "charge_e": -1.28, "volume_Å³": 23.7, "moment_μB": 0.0, "atoms_near": "Si -1.67 -0.72 -1.78; Si 2.29 -0.21 -1.24; Ta 1.60 2.14 0.52; Ta 0.24 1.16 -2.54; Ta -0.33 -0.67 2.70; Ta -2.29 -1.54 0.66; Ta 2.83 -0.27 1.34; Ta -2.83 0.91 1.54; Si 1.57 -2.32 2.05; Ta -0.75 2.79 1.94; Si 1.36 1.39 3.01"}, "moving_most_across_the_top": "the guest", "at_the_end": {"neighbours": {"Si": {"count": 2, "shortest_Å": 2.51, "mean_Å": 2.54}, "Ta": {"count": 8, "shortest_Å": 2.84, "mean_Å": 2.98}}, "charge_e": -1.35, "volume_Å³": 22.5, "moment_μB": 0.0}, "jump_Å": 2.45, "neighbours_left_behind": 6, "other_atoms_that_moved_over_1_Å": [], "band": [[0.0, 0.0], [0.3, 0.24], [1.0, 0.84], [1.6, 1.11], [2.0, 0.82], [2.4, 0.34], [2.5, 0.32]], "moved_with_spin": false, "rise_in_the_cell's_pressure_from_start_to_top_GPa": -0.22, "estimated_change_at_a_relaxed_volume_eV": {"barrier": -0.01}}}, {"hop": 2, "cell": 1, "between_sites_of": "Ta", "barrier_eV": {"r²SCAN": 1.13, "PBEsol": 1.05, "RPBE": 1.01}, "end_over_start_eV": {"r²SCAN": -0.12, "PBEsol": -0.28, "RPBE": -0.11}, "substitution_energy_eV": {"r²SCAN": -0.52, "PBEsol": -0.63, "RPBE": -0.54}, "binding_to_the_vacancy_eV": {"r²SCAN": 0.52, "PBEsol": 0.48, "RPBE": 0.47}, "activation_over_the_host's_own_atom_eV": {"r²SCAN": -0.01, "PBEsol": 0.07, "RPBE": -0.01}, "barrier_of_the_host's_own_atom_eV": {"r²SCAN": 0.61, "PBEsol": 0.51, "RPBE": 0.55}, "vacancy's_formation_energy_with_no_guest_eV": {"r²SCAN": 3.33, "PBEsol": 3.31, "RPBE": 3.03}, "log10_of_the_hop's_rate_per_s": {"100 °C": {"r²SCAN": -2.3, "PBEsol": -1.3, "RPBE": -0.7, "spread": 1.6}, "400 °C": {"r²SCAN": 4.7, "PBEsol": 5.3, "RPBE": 5.6, "spread": 0.9}}, "in_r²SCAN": {"with_no_vacancy": {"distance_from_the_site_Å": 0.4, "neighbours": {"Si": {"count": 3, "shortest_Å": 2.34, "mean_Å": 2.46}, "Ta": {"count": 10, "shortest_Å": 2.72, "mean_Å": 3.09}}, "charge_e": -1.8, "volume_Å³": 22.0, "moment_μB": 0.0}, "at_the_start": {"neighbours": {"Si": {"count": 3, "shortest_Å": 2.39, "mean_Å": 2.46}, "Ta": {"count": 9, "shortest_Å": 2.74, "mean_Å": 3.15}}, "charge_e": -1.64, "volume_Å³": 23.5, "moment_μB": 0.0, "atoms_near": "Si 1.80 0.10 1.57; Si -1.93 1.18 0.89; Si -1.37 -0.84 -1.97; Ta 0.52 -2.49 -1.01; Ta 2.26 1.49 -0.87; Ta -0.30 2.90 -0.88; Ta -2.84 -1.27 0.19; Ta -0.03 2.12 2.32; Ta -1.60 -0.75 2.74; Ta -2.69 1.35 -1.52; Ta 3.09 -0.97 -1.03; Ta 0.89 -2.30 2.34"}, "at_the_top": {"neighbours": {"Si": {"count": 2, "shortest_Å": 2.38, "mean_Å": 2.59}, "Ta": {"count": 5, "shortest_Å": 2.61, "mean_Å": 2.88}}, "charge_e": -1.31, "volume_Å³": 23.3, "moment_μB": 0.0, "atoms_near": "Si -1.83 -1.29 -0.82; Ta 2.11 1.42 0.57; Ta 0.39 -2.66 0.48; Si -1.93 0.74 1.89; Ta -0.60 2.76 0.19; Si 1.44 -0.32 2.58; Ta 2.85 -1.12 0.11; Ta -2.93 1.03 -0.40; Si -1.44 1.90 -2.23; Si 1.91 -2.35 -1.93"}, "moving_most_across_the_top": "the guest", "at_the_end": {"neighbours": {"Si": {"count": 2, "shortest_Å": 2.41, "mean_Å": 2.52}, "Ta": {"count": 9, "shortest_Å": 2.73, "mean_Å": 3.05}}, "charge_e": -1.4, "volume_Å³": 22.6, "moment_μB": 0.0}, "jump_Å": 2.39, "neighbours_left_behind": 6, "other_atoms_that_moved_over_1_Å": [], "band": [[0.0, 0.0], [0.1, 0.02], [0.3, 0.2], [0.7, 0.79], [1.2, 1.19], [1.8, 0.61], [2.3, -0.09], [2.4, -0.13]], "moved_with_spin": false, "rise_in_the_cell's_pressure_from_start_to_top_GPa": 0.08, "estimated_change_at_a_relaxed_volume_eV": {"barrier": 0.0}}}, {"hop": 3, "cell": 2, "between_sites_of": "Ta", "barrier_eV": {"r²SCAN": 1.22, "PBEsol": 1.11, "RPBE": 1.09}, "end_over_start_eV": {"r²SCAN": -0.63, "PBEsol": -0.77, "RPBE": -0.67}, "substitution_energy_eV": {"r²SCAN": -1.53, "PBEsol": -1.48, "RPBE": -1.4}, "binding_to_the_vacancy_eV": {"r²SCAN": 0.35, "PBEsol": 0.33, "RPBE": 0.38}, "activation_over_the_host's_own_atom_eV": {"r²SCAN": 0.46, "PBEsol": 0.46, "RPBE": 0.3}, "barrier_of_the_host's_own_atom_eV": {"r²SCAN": 0.41, "PBEsol": 0.32, "RPBE": 0.41}, "vacancy's_formation_energy_with_no_guest_eV": {"r²SCAN": 3.22, "PBEsol": 3.25, "RPBE": 3.02}, "log10_of_the_hop's_rate_per_s": {"100 °C": {"r²SCAN": -3.5, "PBEsol": -2.2, "RPBE": -1.8, "spread": 1.7}, "400 °C": {"r²SCAN": 4.0, "PBEsol": 4.8, "RPBE": 5.0, "spread": 1.0}}, "in_r²SCAN": {"with_no_vacancy": {"distance_from_the_site_Å": 0.2, "neighbours": {"Si": {"count": 1, "shortest_Å": 2.36, "mean_Å": 2.36}, "Ta": {"count": 11, "shortest_Å": 2.58, "mean_Å": 2.96}}, "charge_e": -1.97, "volume_Å³": 21.9, "moment_μB": 0.0}, "at_the_start": {"neighbours": {"Si": {"count": 1, "shortest_Å": 2.41, "mean_Å": 2.41}, "Ta": {"count": 8, "shortest_Å": 2.54, "mean_Å": 2.82}}, "charge_e": -1.86, "volume_Å³": 23.6, "moment_μB": 0.0, "atoms_near": "Si -0.80 -0.75 -2.15; Ta 1.48 0.82 1.90; Ta -1.39 -0.35 2.30; Ta 1.88 -2.06 0.13; Ta -1.27 1.98 -1.62; Ta -2.80 -0.44 -0.45; Ta -1.19 -2.63 0.00; Ta 1.70 2.34 -0.40; Ta 1.66 -0.15 -2.49; Ta 3.54 0.10 -0.46"}, "at_the_top": {"neighbours": {"Si": {"count": 1, "shortest_Å": 2.7, "mean_Å": 2.7}, "Ta": {"count": 5, "shortest_Å": 2.51, "mean_Å": 2.71}}, "charge_e": -1.34, "volume_Å³": 23.5, "moment_μB": 0.0, "atoms_near": "Ta 2.03 -0.42 1.42; Ta -0.86 1.19 -2.11; Ta -0.83 -1.46 2.10; Si -0.22 -1.56 -2.19; Ta -2.40 -1.37 -0.78; Ta 2.39 1.48 -0.70; Si 0.53 0.28 3.34; Si -3.05 -0.22 1.51; Ta 1.25 2.52 2.10; Ta -0.64 -3.46 -0.25; Ta 2.21 -1.02 -2.64"}, "moving_most_across_the_top": "the guest", "at_the_end": {"neighbours": {"Si": {"count": 1, "shortest_Å": 2.6, "mean_Å": 2.6}, "Ta": {"count": 9, "shortest_Å": 2.63, "mean_Å": 2.99}}, "charge_e": -1.43, "volume_Å³": 22.7, "moment_μB": 0.0}, "jump_Å": 2.54, "neighbours_left_behind": 4, "other_atoms_that_moved_over_1_Å": [], "band": [[0.0, 0.0], [0.2, 0.07], [0.6, 0.5], [1.1, 1.21], [1.7, 0.33], [2.2, -0.44], [2.5, -0.63]], "moved_with_spin": false, "rise_in_the_cell's_pressure_from_start_to_top_GPa": -0.04, "estimated_change_at_a_relaxed_volume_eV": {"barrier": 0.0}}}, {"hop": 4, "cell": 3, "between_sites_of": "Ta", "barrier_eV": {"r²SCAN": 0.49, "PBEsol": 0.49, "RPBE": 0.45}, "end_over_start_eV": {"r²SCAN": -0.07, "PBEsol": -0.07, "RPBE": -0.03}, "substitution_energy_eV": {"r²SCAN": -0.59, "PBEsol": -0.65, "RPBE": -0.57}, "binding_to_the_vacancy_eV": {"r²SCAN": -0.05, "PBEsol": -0.07, "RPBE": -0.03}, "activation_over_the_host's_own_atom_eV": {"r²SCAN": -0.29, "PBEsol": -0.2, "RPBE": -0.3}, "barrier_of_the_host's_own_atom_eV": {"r²SCAN": 0.83, "PBEsol": 0.76, "RPBE": 0.78}, "vacancy's_formation_energy_with_no_guest_eV": {"r²SCAN": 1.88, "PBEsol": 1.84, "RPBE": 1.73}, "log10_of_the_hop's_rate_per_s": {"100 °C": {"r²SCAN": 6.3, "PBEsol": 6.3, "RPBE": 6.8, "spread": 0.5}, "400 °C": {"r²SCAN": 9.5, "PBEsol": 9.5, "RPBE": 9.7, "spread": 0.2}}, "in_r²SCAN": {"with_no_vacancy": {"distance_from_the_site_Å": 0.1, "neighbours": {"Si": {"count": 4, "shortest_Å": 2.37, "mean_Å": 2.63}, "Ta": {"count": 9, "shortest_Å": 2.67, "mean_Å": 3.03}}, "charge_e": -1.61, "volume_Å³": 20.9, "moment_μB": 0.0}, "at_the_start": {"neighbours": {"Si": {"count": 3, "shortest_Å": 2.33, "mean_Å": 2.52}, "Ta": {"count": 8, "shortest_Å": 2.75, "mean_Å": 3.05}}, "charge_e": -1.5, "volume_Å³": 22.3, "moment_μB": 0.0, "atoms_near": "Si -0.29 -0.78 2.18; Si -0.37 -0.78 -2.38; Si 2.68 0.31 -0.03; Ta 1.02 2.52 0.38; Ta -2.68 -0.61 0.95; Ta 1.99 -1.71 -1.50; Ta 1.68 1.15 -2.25; Si -0.62 2.51 -1.62; Ta -1.86 2.29 0.81; Ta -2.62 0.42 -1.55; Ta 1.85 -2.13 1.51; Ta 2.21 0.62 2.49"}, "at_the_top": {"neighbours": {"Si": {"count": 2, "shortest_Å": 2.33, "mean_Å": 2.35}, "Ta": {"count": 7, "shortest_Å": 2.66, "mean_Å": 3.05}}, "charge_e": -1.63, "volume_Å³": 23.2, "moment_μB": 0.0, "atoms_near": "Si 0.11 0.20 2.32; Si -0.05 -0.01 -2.38; Ta -2.41 0.16 1.13; Ta 0.40 -2.85 -0.32; Ta 2.36 -0.92 -1.41; Ta -2.41 1.15 -1.42; Ta 2.21 -1.24 1.68; Si 3.00 1.06 0.19; Ta 1.95 1.89 -2.01; Ta 1.29 3.15 0.61; Ta -1.54 3.00 1.01; Si -0.30 3.24 -1.39"}, "moving_most_across_the_top": "the guest", "at_the_end": {"neighbours": {"Si": {"count": 2, "shortest_Å": 2.4, "mean_Å": 2.48}, "Ta": {"count": 9, "shortest_Å": 2.64, "mean_Å": 3.03}}, "charge_e": -1.52, "volume_Å³": 22.8, "moment_μB": 0.0}, "jump_Å": 1.89, "neighbours_left_behind": 5, "other_atoms_that_moved_over_1_Å": [], "band": [[0.0, 0.0], [0.0, 0.02], [0.3, 0.14], [0.8, 0.48], [1.2, 0.36], [1.5, 0.14], [1.7, -0.02], [1.9, -0.1]], "moved_with_spin": false, "rise_in_the_cell's_pressure_from_start_to_top_GPa": 0.17, "estimated_change_at_a_relaxed_volume_eV": {"barrier": 0.01}}}], "run_times": ["r²SCAN relaxations and elastic bands in our DFT code, for a hop into a vacancy, 3 runs (99 atoms): 36 to 43 s each on one H200.", "searches for lower electronic states, and single points in r²SCAN, PBEsol and RPBE, in our DFT code, 7 runs (99 to 100 atoms): 1,861 to 7,454 s each on 16 vCPUs (AMD EPYC).", "a search for paths on the learned potential PET-MAD-S 1.6, 4 runs (99 atoms): 630 to 845 s each on 4 vCPUs (AMD EPYC).", "r²SCAN relaxations and elastic bands in our DFT code, for a hop into a vacancy, 5 runs (99 atoms): 40 to 48 s each on one H100.", "searches for lower electronic states, and single points in r²SCAN, PBEsol and RPBE, in our DFT code, 8 runs (99 to 100 atoms): 63 to 179 s each on one H100.", "r²SCAN relaxations in our DFT code, of a guest on the host's site, 4 runs (100 atoms): 381 to 786 s each on 8 vCPUs (AMD EPYC, Intel Xeon).", "r²SCAN relaxation of an element's crystal in our DFT code, 2 runs (1 atoms): 10 to 21 s each on 8 vCPUs (AMD EPYC).", "PBEsol relaxation of an element's crystal in our DFT code, 2 runs (1 atoms): 7 to 16 s each on 8 vCPUs (AMD EPYC).", "RPBE relaxation of an element's crystal in our DFT code, 2 runs (1 atoms): 7 to 20 s each on 8 vCPUs (AMD EPYC)."]}